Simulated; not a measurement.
{"formula": "NaLiMnO3", "space_group": "C2/m", "property": "refractive index and optical absorption", "method": {"name": "r²SCAN+U by independent particles, moved to HSE06's gap, without excitons, local fields, phonons or spin–orbit coupling", "program": "dft", "known_error": "We have no test on magnets, and in our tests on 54 other crystals with direct gaps over 1.2 eV, it missed the refractive index measured below the gap by 3% on average."}, "notes": ["In a magnet one shift for all transitions is crude, and those within an ion's own shell, which colour many such crystals, are missing.", "The onsets share the error of HSE06's gap. In our tests on 44 magnetic insulators of 3d metals, HSE06 missed the measured gap, mostly an edge of absorption, by 0.7 eV on average, and was usually too wide.", "The remaining notes are on the crystal's structure and ground state.", "In our tests on oxides, the gap in r²SCAN with a U missed measured ones by 0.5 eV on average, and was about as often too wide as too narrow.", "r²SCAN+U can choose the wrong magnetic order, or give one to a crystal that really has none."], "structure": {"cell": {"a": 5.138, "b": 8.85, "c": 5.411, "beta": 113.06}, "sites": [["Na", "2a", 0, 0, 0], ["Na", "2d", 0, 0.5, 0.5], ["Li", "4g", 0, 0.3366, 0], ["Mn", "4h", 0, 0.1672, 0.5], ["O", "4i", 0.2169, 0, 0.7173], ["O", "8j", 0.2237, 0.1927, 0.2844]], "relaxed_in": "r²SCAN+U (U = 1.7 eV on Mn)", "starting_structure": "a calculated one from the Open Quantum Materials Database"}, "values": {"refractive_index_at_long_wavelengths": 2.15, "electronic_permittivity": 4.63, "refractive_index_at_589_nm": 2.26, "refractive_index_at_589_nm_by_polarisation": {"perpendicular to the ab plane": 2.13, "along b": 2.28, "along a": 2.36}, "birefringence_at_long_wavelengths": 0.185, "birefringence_at_589_nm": 0.228, "abbe_number": 14, "onset_of_direct_absorption_at_1_per_μm_eV": 3.81, "onset_above_band_gap_eV": 0.11, "onset_of_direct_absorption_at_10_per_μm_eV": 4.04, "direct_absorption_at_589_nm_per_μm": 0, "efficiency_of_an_ideal_solar_cell_0.5_μm_thick_by_direct_absorption_percent": 0.2}, "ground_state": {"method": "r²SCAN+U", "program": "dft", "energy_above_hull_meV_per_atom": 58, "magnetic_order": "antiferromagnetic"}, "notes_on_the_results": {"notes": ["Every transition is moved up by 1.20 eV, which makes the least direct gap 3.78 eV, as in HSE06. The band gap in HSE06 is 3.70 eV, and without phonons nothing is absorbed between the two.", "The transition across r²SCAN+U's least direct gap is weak: its Kane energy 2|p|²/m is 0.20 eV, as a mean over polarisations. That is summed over the 2 transitions within about 0.03 eV of the lowest. The first transition at that point whose mean Kane energy is 1 eV or more lies 2.28 eV higher.", "Some polarisation reaches 1 per μm at 3.79 eV, and at 3.93 eV all of them do, a spread of 0.14 eV. The first polarisation lies at 16° from c and the last along b, 90° apart.", "Up to 11 eV, the mean ε₂, smoothed by 0.1 eV, has 5 peaks, of which the lowest in energy and the most prominent are 6.5 at 4.4 eV, 6.5 at 6.9 eV, 6.6 at 7.4 eV and 1.6 at 10.0 eV."]}, "run_times": {"this_property": ["HSE06 single point with band energies (24 atoms, 32 k-points, bands at 6 k-points, spin-polarised): 56 s on 16 vCPUs (Intel Xeon).", "r²SCAN+U single point with independent-particle optics (24 atoms, 225 k-points, 167 bands, k·p interpolation between the k-points, spin-polarised): 2.4 min on 16 vCPUs (Intel Xeon).", "r²SCAN+U single point with independent-particle optics (24 atoms, 225 k-points, 1 k-point for the optics, 54 empty bands, spin-polarised): 93 s on 16 vCPUs (Intel Xeon).", "Together these used 77 vCPU-minutes."]}}